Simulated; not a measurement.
{"material": "amorphous Hf₀.₈Mg₀.₂O₁.₁N₀.₄₇ on Si", "family": "amorphous insulators on silicon, germanium and other cubic channels", "design": {"channel": "Si", "host": "Hf", "guest": "Mg", "share": 0.2, "nitrogen": 0.3}, "what": "one cell of amorphous Hf₀.₈Mg₀.₂O₁.₁N₀.₄₇", "formula": "Hf32Mg8N18O45", "method": "Quenched from the melt with the learned potential PET-MAD, which also gave the vibrations, and relaxed with its cell in r²SCAN (our DFT code). The gap with vibrations is from one snapshot, so its difference from the gap at rest is noisy. A gap is at Γ. It passes over one filled level for every 20 anions, and up to as many empty ones that are spread over fewer than ten atoms. The optical permittivity is from r²SCAN in VASP.", "check_against_measurements": {"summary": "This method failed its check, against internal photoemission from one group on 12 channels and photoemission from seven groups on silicon. Between channels, a change in the insulator's conduction edge over the channel's valence edge was 0.68 eV off (root mean square), where 0.5 was allowed and predicting no change gives 0.70. A change of insulator was 0.69 eV off for electrons, against 0.64, and 0.87 for holes, against 0.92. Without silica, both were about twice as far off as predicting no change. Against internal photoemission, the conduction edges of insulators other than silica lay 0.5 eV too low on silicon, on average, and 0.5 eV too high on germanium. Barriers for holes were 0.7 eV too high on average, and Al₂O₃'s and HfO₂'s on silicon 0.9 to 2.3 eV too high. Nine of the alloy channels weren't compared, SiGe among them. The channel's gap, which the barrier for electrons subtracts, is unchecked, as are the density, the permittivity and the bonds.", "properties": {}}, "caveats": ["By our own rule, a cell is partly crystallised if its cations' strongest Bragg peak is over half a perfect crystal's. Glassy ones have 0.15 to 0.4 of it, and some lie between.", "The hybrid's gaps of these glasses can miss those of real films by about 2 eV either way. Silica's is 9.9 eV against a measured 8.9 (Afanas'ev and Stesmans, 2000)."], "quench_ps": 13.8, "partly_crystallised": false, "density_g_cm3": 8.598, "optical_permittivity_zz": 4.756, "gap_ev": {"r2scan": 3.395, "hse06": 4.216, "dielectric_dependent_pbe0": 4.644, "dielectric_dependent_pbe0_with_vibrations": 4.293}, "cations": {"Hf": {"anions_around": 6.0, "median_bond_angstrom": 2.132}, "Mg": {"anions_around": 4.875, "median_bond_angstrom": 2.061}}, "largest_force_left_ev_angstrom": 0.039, "structure_from_learned_potential": {"lattice_angstrom": [[10.99, 0.0, 0.0], [0.0, 10.99, 0.0], [0.0, 0.0, 10.99]], "sites_fractional": [["N", 0.3511, 0.9114, 0.5903], ["Hf", 0.9469, 0.9913, 0.1245], ["Hf", 0.1937, 0.0284, 0.5757], ["O", 0.597, 0.9557, 0.6324], ["Hf", 0.6214, 0.1249, 0.7113], ["O", 0.9626, 0.3696, 0.5688], ["O", 0.6535, 0.8018, 0.4464], ["Hf", 0.1478, 0.2406, 0.0982], ["O", 0.7688, 0.6325, 0.6176], ["O", 0.7545, 0.7177, 0.24], ["Hf", 0.1388, 0.2355, 0.8111], ["O", 0.4286, 0.5009, 0.8637], ["O", 0.0514, 0.3338, 0.2681], ["O", 0.9264, 0.5474, 0.081], ["Mg", 0.139, 0.2032, 0.3611], ["Hf", 0.4717, 0.5799, 0.6955], ["O", 0.0046, 0.8377, 0.2442], ["N", 0.8157, 0.9912, 0.2864], ["Hf", 0.5779, 0.6392, 0.1422], ["N", 0.9887, 0.1453, 0.7536], ["O", 0.47, 0.0475, 0.105], ["Hf", 0.9334, 0.659, 0.2206], ["O", 0.3472, 0.4472, 0.6208], ["Mg", 0.629, 0.2916, 0.4457], ["N", 0.1011, 0.8743, 0.7073], ["O", 0.772, 0.0436, 0.8264], ["O", 0.4653, 0.2717, 0.0348], ["O", 0.3625, 0.5034, 0.2386], ["O", 0.1289, 0.8774, 0.454], ["O", 0.5742, 0.4569, 0.0925], ["Hf", 0.0526, 0.4932, 0.9453], ["Hf", 0.1397, 0.4499, 0.6081], ["Hf", 0.4105, 0.1176, 0.9446], ["N", 0.296, 0.9185, 0.2237], ["O", 0.544, 0.0153, 0.8527], ["O", 0.0036, 0.2889, 0.9649], ["O", 0.5024, 0.7651, 0.265], ["Hf", 0.7999, 0.4377, 0.6586], ["N", 0.0026, 0.9359, 0.9591], ["Hf", 0.7496, 0.1742, 0.2341], ["Mg", 0.6803, 0.9874, 0.973], ["O", 0.422, 0.6824, 0.0492], ["N", 0.3107, 0.7093, 0.4272], ["O", 0.5727, 0.2071, 0.2716], ["O", 0.7204, 0.4384, 0.4962], ["Hf", 0.015, 0.6925, 0.7525], ["Hf", 0.723, 0.6164, 0.4286], ["O", 0.8724, 0.7873, 0.4813], ["Mg", 0.3125, 0.628, 0.9123], ["Hf", 0.4497, 0.8705, 0.7566], ["Hf", 0.4171, 0.8635, 0.0858], ["O", 0.1703, 0.4333, 0.077], ["Hf", 0.944, 0.9383, 0.4218], ["Hf", 0.7271, 0.649, 0.8278], ["N", 0.344, 0.7047, 0.7351], ["Hf", 0.7369, 0.8331, 0.614], ["O", 0.7972, 0.3418, 0.2128], ["O", 0.526, 0.6364, 0.5245], ["Hf", 0.387, 0.0761, 0.2743], ["Mg", 0.1671, 0.8623, 0.9038], ["N", 0.043, 0.0991, 0.4821], ["N", 0.8038, 0.1076, 0.0615], ["N", 0.2961, 0.2476, 0.2199], ["N", 0.0951, 0.6221, 0.6045], ["Hf", 0.8467, 0.208, 0.8972], ["Hf", 0.23, 0.7553, 0.596], ["O", 0.7377, 0.3455, 0.9414], ["O", 0.8981, 0.543, 0.806], ["Hf", 0.4614, 0.3494, 0.207], ["O", 0.6429, 0.4901, 0.7645], ["Hf", 0.1894, 0.456, 0.2656], ["Hf", 0.1942, 0.7919, 0.308], ["Mg", 0.4383, 0.5534, 0.3936], ["Hf", 0.5535, 0.3824, 0.9146], ["Hf", 0.9041, 0.1802, 0.5801], ["Hf", 0.6638, 0.8815, 0.2699], ["N", 0.233, 0.168, 0.9519], ["O", 0.8438, 0.9939, 0.5886], ["N", 0.1312, 0.4161, 0.788], ["O", 0.7027, 0.6228, 0.0025], ["Hf", 0.9485, 0.9651, 0.7881], ["O", 0.8496, 0.7952, 0.7728], ["N", 0.1206, 0.6633, 0.9036], ["Hf", 0.3683, 0.2835, 0.535], ["N", 0.3462, 0.9098, 0.9209], ["N", 0.7638, 0.2569, 0.7009], ["O", 0.1176, 0.6249, 0.2551], ["O", 0.53, 0.2041, 0.5691], ["Hf", 0.4628, 0.8211, 0.4533], ["O", 0.2963, 0.1246, 0.4383], ["O", 0.4649, 0.3674, 0.4047], ["O", 0.8864, 0.5542, 0.3561], ["O", 0.0677, 0.1031, 0.1907], ["Mg", 0.7707, 0.4516, 0.0794], ["O", 0.5049, 0.2334, 0.8132], ["O", 0.2077, 0.3723, 0.4441], ["Mg", 0.8942, 0.3746, 0.3608], ["O", 0.5217, 0.9782, 0.3571], ["O", 0.2464, 0.1883, 0.6635], ["O", 0.6169, 0.8598, 0.0869], ["O", 0.8014, 0.2169, 0.4195], ["O", 0.603, 0.5487, 0.3051], ["N", 0.5926, 0.7462, 0.7562]]}, "structure_after_r2scan": {"lattice_angstrom": [[10.958, -0.041, -0.028], [-0.041, 11.102, 0.045], [-0.028, 0.045, 10.92]], "sites_fractional": [["N", 0.3518, 0.9099, 0.587], ["Hf", 0.9478, 0.9921, 0.1261], ["Hf", 0.1973, 0.028, 0.5754], ["O", 0.5974, 0.9565, 0.6332], ["Hf", 0.6202, 0.1255, 0.7111], ["O", 0.9629, 0.3691, 0.5681], ["O", 0.6515, 0.7992, 0.4467], ["Hf", 0.1475, 0.2413, 0.0978], ["O", 0.7691, 0.6318, 0.6185], ["O", 0.7561, 0.7185, 0.2385], ["Hf", 0.1393, 0.2343, 0.8096], ["O", 0.4279, 0.5002, 0.8641], ["O", 0.0501, 0.3346, 0.2685], ["O", 0.9267, 0.5454, 0.0811], ["Mg", 0.1405, 0.2049, 0.3605], ["Hf", 0.4721, 0.5817, 0.6963], ["O", 0.0036, 0.8372, 0.2439], ["N", 0.8182, 0.992, 0.2866], ["Hf", 0.5766, 0.638, 0.141], ["N", 0.9875, 0.1439, 0.7556], ["O", 0.4657, 0.0484, 0.1049], ["Hf", 0.9333, 0.6585, 0.2182], ["O", 0.3487, 0.4485, 0.6195], ["Mg", 0.6297, 0.2927, 0.4461], ["N", 0.0988, 0.8728, 0.7086], ["O", 0.7712, 0.0447, 0.8267], ["O", 0.4645, 0.2716, 0.0339], ["O", 0.3623, 0.502, 0.2376], ["O", 0.1293, 0.8776, 0.4546], ["O", 0.5726, 0.4576, 0.0908], ["Hf", 0.0525, 0.4931, 0.9434], ["Hf", 0.1407, 0.4525, 0.6076], ["Hf", 0.4085, 0.1187, 0.9438], ["N", 0.3012, 0.9168, 0.2323], ["O", 0.5419, 0.0167, 0.8527], ["O", 0.0039, 0.2897, 0.9638], ["O", 0.5037, 0.7643, 0.2625], ["Hf", 0.8006, 0.4369, 0.6603], ["N", 0.9998, 0.9319, 0.9618], ["Hf", 0.7493, 0.1755, 0.2357], ["Mg", 0.6798, 0.989, 0.9726], ["O", 0.4222, 0.6857, 0.0472], ["N", 0.3069, 0.7062, 0.4269], ["O", 0.5714, 0.207, 0.271], ["O", 0.7221, 0.4385, 0.4964], ["Hf", 0.0126, 0.6934, 0.7509], ["Hf", 0.7252, 0.6166, 0.4298], ["O", 0.8702, 0.7879, 0.4818], ["Mg", 0.3128, 0.6263, 0.9124], ["Hf", 0.4511, 0.8702, 0.7554], ["Hf", 0.4186, 0.8651, 0.0876], ["O", 0.1705, 0.433, 0.0764], ["Hf", 0.9458, 0.9378, 0.4249], ["Hf", 0.7279, 0.6492, 0.8273], ["N", 0.3455, 0.7059, 0.7361], ["Hf", 0.7347, 0.8347, 0.6138], ["O", 0.7939, 0.3422, 0.2143], ["O", 0.5224, 0.6366, 0.5238], ["Hf", 0.3912, 0.0766, 0.2769], ["Mg", 0.1659, 0.8594, 0.904], ["N", 0.0447, 0.0989, 0.483], ["N", 0.8048, 0.1083, 0.0625], ["N", 0.2961, 0.2476, 0.2205], ["N", 0.094, 0.6227, 0.605], ["Hf", 0.8471, 0.2087, 0.8979], ["Hf", 0.2296, 0.7546, 0.5957], ["O", 0.7377, 0.3449, 0.9412], ["O", 0.898, 0.5431, 0.8066], ["Hf", 0.4597, 0.3489, 0.2063], ["O", 0.6421, 0.4912, 0.7646], ["Hf", 0.1879, 0.4576, 0.2639], ["Hf", 0.1907, 0.7922, 0.3077], ["Mg", 0.4371, 0.5496, 0.3955], ["Hf", 0.5524, 0.3814, 0.9131], ["Hf", 0.9057, 0.1799, 0.5795], ["Hf", 0.669, 0.8797, 0.2706], ["N", 0.2308, 0.1666, 0.9526], ["O", 0.8449, 0.9933, 0.5886], ["N", 0.1318, 0.4141, 0.7867], ["O", 0.7039, 0.6244, 0.0032], ["Hf", 0.9475, 0.9645, 0.7898], ["O", 0.848, 0.7954, 0.7728], ["N", 0.1198, 0.6619, 0.9026], ["Hf", 0.3682, 0.2848, 0.5358], ["N", 0.3455, 0.9113, 0.9212], ["N", 0.7647, 0.2569, 0.7008], ["O", 0.1172, 0.625, 0.2533], ["O", 0.5299, 0.2045, 0.5687], ["Hf", 0.4605, 0.8178, 0.4455], ["O", 0.2979, 0.1261, 0.4396], ["O", 0.4662, 0.3669, 0.4048], ["O", 0.8875, 0.5551, 0.3556], ["O", 0.0692, 0.1034, 0.191], ["Mg", 0.7694, 0.4517, 0.0792], ["O", 0.505, 0.2334, 0.8123], ["O", 0.2081, 0.3717, 0.4447], ["Mg", 0.8941, 0.3764, 0.3622], ["O", 0.5275, 0.9774, 0.3545], ["O", 0.2492, 0.1854, 0.6663], ["O", 0.6172, 0.865, 0.0875], ["O", 0.8003, 0.2164, 0.4205], ["O", 0.6032, 0.5508, 0.3059], ["N", 0.5936, 0.7465, 0.7539]]}, "run_times": ["r²SCAN and HSE06 on the channel's crystal in our DFT code (8 atoms): 26 s on 16 vCPUs (Intel Xeon).", "melt, quench and vibrations of the glass with PET-MAD, 6 runs (103 atoms): 2,665 to 5,043 s each on 4 vCPUs (AMD EPYC).", "r²SCAN relaxation of the glass in our DFT code, 6 runs (103 atoms): 160 to 564 s each on 16 vCPUs (AMD EPYC, Intel Xeon).", "levels of the glass in our DFT code, once with HSE06 and twice with dielectric-dependent PBE0, 6 runs (103 atoms): 505 to 885 s each on 16 vCPUs (AMD EPYC, Intel Xeon).", "melt and quench of the insulator on the channel with PET-MAD, 10 runs (220 atoms): 639 to 3,434 s each on 16 vCPUs (AMD EPYC, Intel Xeon).", "r²SCAN relaxation of the stack in our DFT code, 10 runs (220 atoms): 149 to 372 s each on 16 vCPUs (AMD EPYC, Intel Xeon)."]}